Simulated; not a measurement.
{"formula": "Y2NiCu", "space_group": "P2_1/m", "property": "Bader charges", "method": {"name": "r²SCAN, with Bader's analysis of the density", "program": "our DFT code", "known_error": "In our tests on over 100 crystals, our DFT code's and VASP's mean charges of an element differed by 0.01 e in the median, and by about 0.3 e at most, in perchlorates, where our DFT code's match a calculation with all the electrons."}, "notes": ["A Bader charge is not an oxidation state: in a salt it's usually smaller, and in an alloy it also counts how the atoms share the space.", "Our own script averages the atoms' charges, and gives any maximum of the density on a bond between two like atoms of a non-metal or metalloid to those atoms.", "Electrons between the atoms, as in an electride, count as an atom's unless the density has a maximum there."], "values": {"mean_charges_e": {"Y": 1.49, "Ni": -1.61, "Cu": -1.37}, "mean_basin_volumes_Å3": {"Y": 17.3, "Ni": 24.7, "Cu": 23.7}}, "structure": {"cell": {"a": 5.424, "b": 4.356, "c": 7.487, "beta": 110.37}, "sites": [["Y", "2e", 0.2192, 0.25, 0.4332], ["Y", "2e", 0.2265, 0.25, 0.9282], ["Ni", "2e", 0.6379, 0.25, 0.284], ["Cu", "2e", 0.6435, 0.25, 0.7854]], "relaxed_in": "r²SCAN", "starting_structure": "a calculated one from the Open Quantum Materials Database"}, "ground_state": {"method": "r²SCAN", "program": "our DFT code", "energy_above_hull_meV_per_atom": 0, "magnetic_order": "none"}, "run_times": {"this_property": ["Our DFT code, r²SCAN single point with Bader charges (8 atoms, 560 k-points): 14 s on 16 vCPUs (AMD EPYC)."]}}